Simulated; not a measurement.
{"formula": "PtIn5", "space_group": "I4/mcm", "property": "Bader charges", "method": {"name": "r²SCAN, with Bader's analysis of the density", "program": "our DFT code", "known_error": "In our tests on over 100 crystals, our DFT code's and VASP's mean charges of an element differed by 0.01 e in the median, and by about 0.3 e at most, in perchlorates, where our DFT code's match a calculation with all the electrons."}, "notes": ["Sites are numbered by element in the order of the structure's list, and are given only where an element's atoms differ by 0.05 e or more.", "A Bader charge is not an oxidation state: in a salt it's usually smaller, and in an alloy it also counts how the atoms share the space.", "Our own script averages the atoms' charges, and gives any maximum of the density on a bond between two like atoms of a non-metal or metalloid to those atoms.", "Electrons between the atoms, as in an electride, count as an atom's unless the density has a maximum there.", "The values leave out spin–orbit coupling."], "values": {"mean_charges_e": {"Pt": -1.25, "In": 0.25}, "charges_of_unlike_sites_e": {"In1": 0.35, "In2": 0.23}, "mean_basin_volumes_Å3": {"Pt": 24.0, "In": 23.0}}, "structure": {"cell": {"a": 7.097, "c": 11.021}, "sites": [["Pt", "4a", 0, 0, 0.25], ["In", "4c", 0, 0, 0], ["In", "16l", 0.1501, 0.6501, 0.1423]], "relaxed_in": "r²SCAN", "starting_structure": "a calculated one from the Alexandria database"}, "ground_state": {"method": "r²SCAN", "program": "our DFT code", "energy_above_hull_meV_per_atom": 39, "magnetic_order": "none"}, "notes_on_the_results": {"notes": ["The remaining notes are on the crystal's structure and ground state.", "The crystal's relaxation began in space group C2/m with 12 atoms in the primitive cell, and ended within 0.03 Å of the higher symmetry of space group I4/mcm."]}, "run_times": {"this_property": ["Our DFT code, r²SCAN single point with Bader charges (12 atoms, 300 k-points): 18 s on 16 vCPUs (AMD EPYC)."]}}